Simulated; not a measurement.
{"formula": "CsBePaS4", "space_group": "P2_1/m", "property": "refractive index and optical absorption", "method": {"name": "r²SCAN+rVV10 by independent particles, moved to HSE06's gap, without excitons, local fields, phonons or spin–orbit coupling", "program": "dft", "known_error": "In our tests on 54 crystals with direct gaps over 1.2 eV, it missed the refractive index measured below the gap by 3% on average, while Abbe numbers were about a quarter too high, and absorption near the edge was often only half the measured."}, "notes": ["If p, d or f levels of Pa form a band edge, spin–orbit coupling mixes them, which can brighten a weak or forbidden transition, though not one that parity forbids, and can shrink the spread between polarisations. r²SCAN+rVV10 misplaces the f levels of Pa, so the transitions from or to them are unreliable.", "The onsets share the error of HSE06's gap. In our three tests on gaps that end in an empty f level, HSE06 without spin–orbit coupling lay 0 to 1.1 eV above the measured optical gap.", "The remaining notes are on the crystal's structure and ground state.", "Few compounds of Pa have been made, so a missing competing phase is likelier than usual.", "The gap in r²SCAN+rVV10 is typically 20 to 30% too narrow, by our tests.", "With spin–orbit coupling a gap in r²SCAN+rVV10 is usually too narrow, so it needn't be nearer the real one than the gap without."], "caution": "Some of these results are doubtful; see the notes after them.", "values": {"refractive_index_at_long_wavelengths": 2.52, "electronic_permittivity": 6.35, "refractive_index_at_589_nm": 3.07, "refractive_index_at_589_nm_by_polarisation": {"perpendicular to the ab plane": 2.54, "along a": 3.14, "along b": 3.47}, "birefringence_at_long_wavelengths": 0.237, "birefringence_at_589_nm": 0.925, "abbe_number": null, "onset_of_direct_absorption_at_1_per_μm_eV": 2.05, "onset_above_band_gap_eV": 0.01, "onset_of_direct_absorption_at_10_per_μm_eV": 2.51, "direct_absorption_at_589_nm_per_μm": 3.1, "efficiency_of_an_ideal_solar_cell_0.5_μm_thick_by_direct_absorption_percent": 21.4}, "structure": {"cell": {"a": 6.101, "b": 6.432, "c": 9.192, "beta": 107.87}, "sites": [["Cs", "2e", 0.2034, 0.25, 0.4467], ["Be", "2e", 0.1305, 0.25, 0.8423], ["Pa", "2e", 0.6865, 0.25, 0.9474], ["S", "2e", 0.1333, 0.25, 0.0697], ["S", "2e", 0.7954, 0.25, 0.6955], ["S", "4f", 0.3296, 0.5037, 0.8096]], "relaxed_in": "r²SCAN+rVV10", "starting_structure": "a calculated one from the Alexandria database"}, "ground_state": {"method": "r²SCAN+rVV10", "program": "dft", "energy_above_hull_meV_per_atom": 39, "magnetic_order": "none"}, "notes_on_the_results": {"notes": ["Every transition is moved up by 0.72 eV, which makes the least direct gap 2.05 eV, as in HSE06. That is also its band gap, to within 0.02 eV.", "The transition across r²SCAN+rVV10's least direct gap, at Γ, is weak: its Kane energy 2|p|²/m is 0.40 eV, as a mean over polarisations. No transition at that point up to 3.0 eV higher has a mean Kane energy of 1 eV.", "Some polarisation reaches 1 per μm at 2.05 eV, and at 2.66 eV all of them do, a spread of 0.62 eV. The first polarisation lies along a and the last nearly perpendicular to the ab plane, 86° apart.", "Up to 9 eV, the mean ε₂, smoothed by 0.1 eV, has a peak of 6.3 at 3.5 eV.", "Light of 589 nm lies above the direct gap, so the index there is the real part of a complex one, which we haven't tested and which can change fast with the wavelength. The mean index rises by 0.2128 from 656 to 486 nm, for an Abbe number of 9.8, which doesn't count, since the crystal absorbs at or near those wavelengths.", "Sunlight (AM1.5G) offers 13.8 mA/cm² above the band gap of 2.03 eV, of which a film 500 nm thick on a mirror, with no reflection at its front, absorbs 13.4. With only the radiative loss of a perfect absorber with that gap, a film's efficiency would be 21.4%.", "Spin–orbit coupling, which is left out, narrows the least direct gap by 0.20 eV, and may move the onsets by as much. The absorption at 589 nm could then be much stronger."]}, "run_times": {"this_property": ["HSE06 single point with band energies (14 atoms, 54 k-points, bands at 7 k-points): 5.9 min on 16 vCPUs (Intel Xeon).", "r²SCAN+rVV10 single point with independent-particle optics (14 atoms, 60 k-points, 135 bands, k·p interpolation between the k-points): 79 s on 4 vCPUs (Intel Xeon).", "r²SCAN+rVV10 single point with independent-particle optics (14 atoms, 60 k-points, 1 k-point for the optics, 46 empty bands): 49 s on 4 vCPUs (Intel Xeon).", "Together these used 1.7 vCPU-hours."]}}